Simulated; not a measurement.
{"molecule": "Cr(CO)5(NCMe)", "what": "The cross section and rate for the ionisation of (acetonitrile)pentacarbonylchromium by electrons, with its polarisability, in the gas", "formula": "C7H3CrNO5", "ligands": {"CO": "carbonyl", "NCMe": "acetonitrile"}, "about": "Each species is calculated as one molecule in vacuum, in its lowest form found. Molecules are chosen to fill series, and some have never been made.", "series": ["The ions of Cr(CO)5L (L neutral), in the gas"], "method": {"structure": "The lowest form found of the neutral, a singlet, from starts that the learned potential OrbMol-v2 proposed. It was relaxed in ωB97X-D3(BJ), in PySCF.", "cross_section": "The binary-encounter-Bethe (BEB) model of Kim and Rudd (Phys. Rev. A 50, 3954), a formula with no fitted constant, on the binding and kinetic energies of Hartree–Fock orbitals from PySCF 2.15.1. Those are in def2-TZVP. The level with the largest share (99%) of the orbital that ωB97X-D3(BJ)'s ion lacks is moved to ωB97M-V's vertical ionisation energy, as is any that lies above that, and the others keep Hartree–Fock's energies, which are often too deep. The rates depend strongly on those levels, so they're rougher than the peak. It's the total over all the ions that a collision gives, but leaves out excitation followed by autoionisation. Orbitals of like energies are listed together. Atoms beyond Ne have that basis uncontracted, and SBKJC core potentials, after Huo and Kim (Chem. Phys. Lett. 319, 576). Ionisation from those cores is left out.", "on_G₀W₀'s_levels": "The same sum, on ωB97X-D3(BJ)'s orbitals in that basis, with their binding energies from PySCF's G₀W₀ (density-fitted, by analytic continuation), and with no level moved. Each estimates a band of the photoelectron spectrum, without spin–orbit coupling, though beyond about 20 eV a real band often breaks up into satellites. Levels that DFT puts deeper than 40 eV only keep DFT's energies, and are marked so. A level's make-up is Löwdin's, in the free atoms' orbitals.", "dipole_and_polarisability": "ωB97M-V without its VV10 term, in PySCF, with all electrons in x2c-TZVPPall and diffuse functions. The polarisability is the electronic part alone, from the dipole in small static fields."}, "checks_against_measurements": ["On 1 measured peak cross section of a transition metal's compound, BEB on Hartree–Fock's levels is off by 0.30 Å² (2.0%), but that is too few to judge. BEB on G₀W₀'s levels is off by 9.7%.", "The rates, and the cross sections away from the peak, aren't checked.", "On 23 measured first photoelectron bands of transition metals' compounds (mostly closed shells), G₀W₀ is off by a mean of 0.25 eV (2.6%) and at most 0.7 eV, which passes the limit of 5% that was set beforehand. Their deeper levels aren't checked.", "On 16 measured polarisabilities (of hydrides, halides, three metallocenes and OsO4), ωB97M-V is off by a mean of 0.31 Å³ (3.6%), which passes the limit of 6% that was set beforehand, as do its trends. It had no case like this one, so this counts as unchecked."], "doubts": ["Some of these results are doubtful; see the notes after them."], "vertical_ionisation_energy_eV": {"ωB97M-V": 7.04, "PBE0-D3(BJ)": 7.35, "r²SCAN-D4": 7.58, "B2GP-PLYP-D3(BJ)": 8.24}, "Hartree–Fock_orbitals_[binding_eV,kinetic_eV,electrons]": [[8.2, 83.2, 2], [8.6, 97.5, 4, "moved to the ionisation energy"], [14.2, 41.3, 4], [15.6, 53.4, 6], [16.0, 54.8, 2], [16.6, 54.2, 8], [17.0, 52.0, 6], [17.4, 49.7, 8], [18.0, 27.3, 4], [19.0, 50.0, 2], [20.2, 46.3, 2], [21.1, 70.6, 4], [21.4, 69.6, 4], [22.4, 53.7, 2], [29.2, 38.2, 2], [34.9, 60.7, 2], [40.4, 77.3, 10], [60.4, 83.2, 6], [95.4, 45.8, 2], [308.7, 436.1, 14], [425.2, 602.0, 2], [561.4, 794.4, 10]], "BEB_cross_section_Å²": {"8 eV": 0.244, "10 eV": 0.961, "12 eV": 1.64, "15 eV": 2.56, "20 eV": 5.72, "30 eV": 12.8, "50 eV": 19.8, "70 eV": 22.2, "100 eV": 22.8, "200 eV": 19.7, "500 eV": 12.3, "1000 eV": 7.69}, "its_peak": {"eV": 94, "Å²": 22.9}, "BEB_rate_coefficient_for_Maxwellian_electrons_m³_per_s": {"kT = 2 eV": {"value": 9.9e-16, "with_the_methods'_highest_and_lowest_ionisation_energies": [5.7e-16, 9.9e-16]}, "kT = 3 eV": {"value": 5.1e-15, "with_the_methods'_highest_and_lowest_ionisation_energies": [3.5e-15, 5.1e-15]}, "kT = 5 eV": {"value": 2.6e-14, "with_the_methods'_highest_and_lowest_ionisation_energies": [2.1e-14, 2.6e-14]}, "kT = 10 eV": {"value": 1.3e-13, "with_the_methods'_highest_and_lowest_ionisation_energies": [1.2e-13, 1.3e-13]}}, "on_G₀W₀'s_levels": {"G₀W₀_levels_[binding_eV,kinetic_eV,electrons,make-up]": [[7.1, 96.0, 4, "67% Cr 3d"], [7.5, 90.6, 2, "64% Cr 3d, 24% O 2p"], [13.1, 47.1, 4, "34% C 2p, 29% N 2p"], [13.4, 59.3, 2, "29% O 2p, 27% C 2s"], [13.8, 49.5, 4, "28% O 2p, 26% C 2p"], [13.9, 61.6, 2, "33% Cr 3d, 28% C 2s"], [14.7, 56.0, 6, "54% O 2p, 24% C 2p"], [15.1, 55.9, 4, "72% O 2p, 26% C 2p"], [15.5, 51.2, 12, "56% O 2p, 34% C 2p"], [16.4, 55.0, 2, "37% O 2p, 22% C 2p"], [16.9, 28.1, 4, "62% C 2p, 25% H 1s"], [17.8, 69.8, 2, "53% O 2p, 20% O 2s"], [18.2, 44.3, 2, "46% C 2p"], [18.3, 70.5, 6, "56% O 2p, 20% O 2s"], [19.0, 51.0, 2, "30% C 2s, 20% C 2p"], [25.8, 39.6, 2, "48% C 2s, 24% H 1s"], [29.7, 61.8, 2, "43% N 2s, 29% C 2s"], [33.8, 78.5, 4, "57% O 2s"], [34.1, 78.5, 6, "58% O 2s"], [52.3, 82.8, 6, "98% Cr 3p", "DFT's"], [82.3, 45.5, 2, "94% Cr 3s", "DFT's"], [282.3, 435.3, 14, "99% C 1s", "DFT's"], [393.8, 601.3, 2, "99% N 1s", "DFT's"], [524.7, 793.7, 10, "100% O 1s", "DFT's"]], "BEB_cross_section_Å²": {"8 eV": 0.292, "10 eV": 1.07, "12 eV": 1.77, "15 eV": 3.09, "20 eV": 7.97, "30 eV": 16.2, "50 eV": 23.8, "70 eV": 26.3, "100 eV": 26.6, "200 eV": 22.6, "500 eV": 14.0, "1000 eV": 8.7}, "its_peak": {"eV": 89, "Å²": 26.8}, "BEB_rate_coefficient_for_Maxwellian_electrons_m³_per_s": {"kT = 2 eV": 1.1e-15, "kT = 3 eV": 6.2e-15, "kT = 5 eV": 3.3e-14, "kT = 10 eV": 1.7e-13}, "agreement": "Its first level, at 7.10 eV, is 1% above ωB97M-V's vertical ionisation energy. Its peak is 17% above that on Hartree–Fock's levels, and its rate at kT = 3 eV is 22% above theirs."}, "in_ωB97M-V": {"dipole_moment_D": 7.79, "mean_polarisability_Å³": 21.7}, "atoms_in_ωB97X-D3(BJ)_Å": "Cr 0.000 0.000 0.000; C -1.754 -0.159 0.731; O -2.818 -0.245 1.143; C -0.720 0.654 -1.586; O -1.163 1.057 -2.567; C -0.126 -1.778 -0.680; O -0.216 -2.831 -1.116; C 1.753 0.160 -0.733; O 2.792 0.267 -1.200; C 0.121 1.780 0.675; O 0.180 2.858 1.052; C 1.815 -1.636 3.986; C 1.247 -1.126 2.739; N 0.802 -0.725 1.762; H 2.662 -1.006 4.293; H 2.165 -2.667 3.840; H 1.050 -1.622 4.775", "notes_on_the_results": {"doubts": ["ωB97M-V lies 0.31 eV outside the other functionals' range for the vertical ionisation energy, so the main value is unsure. In smaller compounds of transition metals where it did so, CCSD(T) usually lay towards the others.", "The double hybrid lies 0.66 eV outside the other functionals' range for the vertical ionisation energy. Either side may be wrong, as where one determinant describes a species badly."]}, "run_times": ["ωB97X-D3(BJ) relaxations of a neutral species, with its vibrations, and its single points in four functionals and with spin–orbit coupling, and its ions at that structure, its Hartree–Fock orbitals and its dipole in small fields, in PySCF (17 atoms): 1,162 s on 16 vCPUs (AMD EPYC).", "ωB97X-D3(BJ) single points of a neutral and its cation, with the neutral's Hartree–Fock orbitals and G0W0 levels, in PySCF (17 atoms): 401 s on 16 vCPUs (Intel Xeon)."]}